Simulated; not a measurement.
{"formula": "Pd8In2S", "space_group": "P4/mmm", "property": "electric field gradients and quadrupole couplings", "method": {"name": "r²SCAN", "program": "dft", "known_error": "In our tests on 74 crystals, 83 quadrupole couplings of various elements lay typically 10% from the measured ones, and within 25% four times in five, though small ones can be far off."}, "notes": ["The gradients are for atoms at rest. Vzz is the tensor's principal value of largest size. A coupling is the size of eQVzz/h, for the isotope's tabulated quadrupole moment Q (Stone, IAEA, INDC(NDS)-0833, 2021). A site's number counts its element's sites in the structure's order.", "Spin–orbit coupling is left out, which can move the gradients at and beside In. In our tests it moved some heavy elements' by next to nothing, and Bi's in Bi₂Se₃ by over half."], "caution": "Some of these results are doubtful; see the notes after them.", "structure": {"cell": {"a": 3.987, "c": 10.949}, "sites": [["Pd", "2e", 0, 0.5, 0.5], ["Pd", "2g", 0, 0, 0.3158], ["Pd", "4i", 0, 0.5, 0.1322], ["In", "2h", 0.5, 0.5, 0.3194], ["S", "1a", 0, 0, 0]], "relaxed_in": "r²SCAN", "starting_structure": "a calculated one, made by putting other elements into a structure from the Materials Project or the Crystallography Open Database and relaxing it with the learned potential PET-OMat"}, "values": {"sites": {"Pd1": {"Vzz_1e21_V_per_m2": null}, "Pd2": {"Vzz_1e21_V_per_m2": null}, "Pd3": {"Vzz_1e21_V_per_m2": null}, "In": {"Vzz_1e21_V_per_m2": -0.73, "asymmetry": 0.0, "Vzz_axis": "along c", "isotope": "115In", "quadrupole_coupling_size_MHz": 13.6, "highest_NQR_line_MHz": 2.26}, "S": {"Vzz_1e21_V_per_m2": 0.1, "asymmetry": 0.0, "isotope": "33S", "quadrupole_coupling_size_MHz": 0.171, "highest_NQR_line_MHz": 0.086}}}, "ground_state": {"method": "r²SCAN", "program": "dft", "energy_above_hull_meV_per_atom": 5, "magnetic_order": "none"}, "notes_on_the_results": {"notes": ["In 10²¹ V/m², Vzz comes out as −6.39 (asymmetry 0.08) at Pd1, −4.92 (asymmetry 0.00) at Pd2 and +1.74 (asymmetry 0.85) at Pd3. That isn't given as a value, since it's what is left of large parts that cancel, on which our codes have disagreed.", "By Löwdin's projections, In's p orbital along the axis of Vzz holds 0.70 electrons, and the two across it 0.67 each on average. These counts move charge from anions to cations, so they compare only between sites with like neighbours, and to about 0.03 electron. In our tests an imbalance of under 0.2 electron followed the gradient poorly.", "At S, a coarser mesh of k-points may change the gradient by up to a quarter, or by 0.04 × 10²¹ V/m² where it is small.", "Where the asymmetry is near 1, Vzz's sign and axis say little."]}, "run_times": {"this_property": ["r²SCAN single point with electric field gradients (11 atoms, 1,024 k-points): 10 s on 16 vCPUs (AMD EPYC).", "r²SCAN single point with electric field gradients (11 atoms, 486 k-points): 22 s on 4 vCPUs (AMD EPYC).", "r²SCAN single point (11 atoms, 486 k-points): 31 s on 4 vCPUs (AMD EPYC).", "Together these used 6.2 vCPU-minutes."]}}